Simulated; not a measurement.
{"formula": "Y3Sn2Si2", "space_group": "C2/m", "property": "electric field gradients and quadrupole couplings", "method": {"name": "r²SCAN", "program": "dft", "known_error": "In our tests on 74 crystals, 83 quadrupole couplings of various elements lay typically 10% from the measured ones, and within 25% four times in five, though small ones can be far off."}, "notes": ["The gradients are for atoms at rest. Vzz is the tensor's principal value of largest size. A site's number counts its element's sites in the structure's order.", "Spin–orbit coupling is left out, which can move the gradients at and beside Sn. In our tests it moved some heavy elements' by next to nothing, and Bi's in Bi₂Se₃ by over half."], "caution": "Some of these results are doubtful; see the notes after them.", "values": {"sites": {"Y1": {"Vzz_1e21_V_per_m2": -0.51, "asymmetry": 0.51}, "Y2": {"Vzz_1e21_V_per_m2": -2.08, "asymmetry": 0.68}, "Sn": {"Vzz_1e21_V_per_m2": -13.7, "asymmetry": 0.21}, "Si": {"Vzz_1e21_V_per_m2": -3.94, "asymmetry": 0.18, "Vzz_axis": "along c"}}}, "structure": {"cell": {"a": 11.108, "b": 4.275, "c": 7.811, "beta": 115.39}, "sites": [["Y", "2a", 0, 0, 0], ["Y", "4i", 0.1802, 0, 0.6537], ["Sn", "4i", 0.4571, 0, 0.6678], ["Si", "4i", 0.2935, 0, 0.0699]], "relaxed_in": "r²SCAN", "starting_structure": "a calculated one from the Alexandria database"}, "ground_state": {"method": "r²SCAN", "program": "dft", "energy_above_hull_meV_per_atom": 69, "magnetic_order": "none"}, "notes_on_the_results": {"notes": ["By Löwdin's projections, Si's p orbital along the axis of Vzz holds 1.15 electrons, and the two across it 0.91 each on average. These counts move charge from anions to cations, so they compare only between sites with like neighbours, and to about 0.03 electron. In our tests such counts followed large changes of a gradient, but not always those of about 10%.", "At Y1, Y2 and Sn, a coarser mesh of k-points may change the gradient by up to a quarter, or by 0.04 × 10²¹ V/m² where it is small."]}, "run_times": {"this_property": ["r²SCAN single point with electric field gradients, 2 runs (7 atoms): 19 s (1,152 k-points) and 35 s (2,700 k-points) on 16 vCPUs (Intel Xeon).", "r²SCAN single point (7 atoms, 525 k-points): 11 s on 16 vCPUs (Intel Xeon).", "Together these used 17 vCPU-minutes."]}}